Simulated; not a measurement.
{"formula": "Ag4Au2Sn3", "space_group": "C2/m", "property": "electric field gradients and quadrupole couplings", "method": {"name": "r²SCAN", "program": "dft", "known_error": "These runs use's own PAW data, which differ from the ground state's."}, "notes": ["The gradients are for atoms at rest. Vzz is the tensor's principal value of largest size. A coupling is the size of eQVzz/h, for the isotope's tabulated quadrupole moment Q (Stone, IAEA, INDC(NDS)-0833, 2021). A site's number counts its element's sites in the structure's order.", "Spin–orbit coupling is left out, which can move the gradients at and beside Au and Sn. In our tests it moved some heavy elements' by next to nothing, and Bi's in Bi₂Se₃ by over half."], "caution": "Some of these results are doubtful; see the notes after them.", "structure": {"cell": {"a": 8.443, "b": 4.789, "c": 10.118, "beta": 113.03}, "sites": [["Ag", "4i", 0.0952, 0, 0.7581], ["Ag", "4i", 0.3614, 0, 0.0613], ["Au", "4i", 0.2901, 0, 0.3309], ["Sn", "2a", 0, 0, 0], ["Sn", "4i", 0.3574, 0, 0.6285]], "relaxed_in": "r²SCAN", "starting_structure": "a calculated one from the Alexandria database"}, "values": {"sites": {"Ag1": {"Vzz_1e21_V_per_m2": 4.4, "asymmetry": 0.2}, "Ag2": {"Vzz_1e21_V_per_m2": 2.54, "asymmetry": 0.16}, "Au": {"Vzz_1e21_V_per_m2": 12.7, "asymmetry": 0.05, "Vzz_axis": "at 83° to its shortest bond (to Sn)", "isotope": "197Au", "quadrupole_coupling_size_MHz": 168, "highest_NQR_line_MHz": 83.8}, "Sn1": {"Vzz_1e21_V_per_m2": 20.5, "asymmetry": 0.24}, "Sn2": {"Vzz_1e21_V_per_m2": 10.1, "asymmetry": 0.8}}}, "ground_state": {"method": "r²SCAN", "program": "dft", "energy_above_hull_meV_per_atom": 48, "magnetic_order": "none"}, "notes_on_the_results": {"notes": ["By Löwdin's projections in the DFT code, Au's d orbitals hold 9.67 electrons, and dxy + dx²−y² − (dxz + dyz)/2 − dz² is −0.02, with z along the axis of Vzz. These counts move charge from anions to cations, so they compare only between sites with like neighbours, and to about 0.03 electron. A positive imbalance makes Vzz more positive, but uneven p orbitals, which aren't counted, often outweigh it.", "The gradient at Au is less sure than the known error says. Those of linear gold(I) were 11 to 38% too small, and those of square-planar gold(III) up to 1.9 mm/s off, most of all where the measured one is near zero.", "At Ag1, Ag2, Sn1 and Sn2, a coarser mesh of k-points may change the gradient by up to a quarter, or by 0.04 × 10²¹ V/m² where it is small.", "Where the asymmetry is near 1, Vzz's sign and axis say little.", "The remaining notes are on the crystal's structure and ground state.", "The crystal's relaxation began in space group P-1 with 9 atoms in the primitive cell, and ended within 0.03 Å of the higher symmetry of space group C2/m."]}, "run_times": {"this_property": ["r²SCAN single point with electric field gradients (9 atoms, 2,312 k-points): 92 s on 16 vCPUs (Intel Xeon).", "r²SCAN single point with electric field gradients on a coarser k-mesh as a check (9 atoms, 1,092 k-points): 1.7 min on 16 vCPUs (Intel Xeon).", "r²SCAN single point (9 atoms, 528 k-points): 40 s on 16 vCPUs (AMD EPYC).", "Together these used 62 vCPU-minutes."]}}